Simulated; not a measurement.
{"formula": "FeRhF6", "space_group": "P-31c", "property": "band gap", "method": {"name": "HSE06, without phonons or spin–orbit coupling", "program": "dft", "known_error": "In our tests on 44 magnetic insulators of 3d metals, HSE06 missed the measured gap, mostly an edge of absorption, by 0.7 eV on average, and was usually too wide."}, "notes": ["The least direct gap is taken within one spin.", "HSE06's band edges were sought on its k-mesh, at points where the ground state's bands lie at or near their edges, and where its own levels pointed to a narrower gap. So a place that symmetry doesn't fix is usually taken from those bands, and is only rough.", "Excitations within a partly filled d shell can absorb light far below this gap.", "Coordinates of k are in the reciprocal axes of the conventional cell.", "The remaining notes are on the crystal's structure and ground state.", "r²SCAN+U can choose the wrong magnetic order, or give one to a crystal that really has none."], "structure": {"cell": {"a": 4.902, "c": 9.137}, "sites": [["Fe", "2c", "1/3", "2/3", 0.25], ["Rh", "2b", 0, 0, 0], ["F", "12i", 0.0196, 0.3378, 0.1257]], "relaxed_in": "r²SCAN+U (U = 2.5 eV on Fe)", "starting_structure": "a calculated one from the Alexandria database"}, "values": {"band_gap_eV": 3.18, "gap_type": "indirect", "valence_top_at": "M", "conduction_bottom_at": "near k = (0.22, −0.11, 0.11)", "least_direct_gap_eV": 3.25, "least_direct_gap_at": "M", "sizes_of_the_largest_moments_within_atomic_spheres_μB": {"Fe": 4.12}}, "ground_state": {"method": "r²SCAN+U", "program": "dft", "energy_above_hull_meV_per_atom": 27, "band_gap_eV": 1.6, "magnetic_order": "ferromagnetic"}, "notes_on_the_results": {"notes": ["Both edges belong to the minority spin.", "The remaining notes are on the crystal's structure and ground state.", "Another structure of this formula, one built by analogy with a form of NiRhF₆, in space group R-3, lies 5 meV per atom below the crystal."]}, "run_times": {"this_property": ["HSE06 single point with band energies (16 atoms, 48 k-points, bands at 5 k-points, spin-polarised): 50 s on 16 vCPUs (AMD EPYC)."]}}